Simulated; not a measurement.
{"series": "on bare Au(111): MCl₅ dissociates at its bond to Cl", "what_changes": "the central atom M", "about": "These values are gathered from the members' own records, and the series may have further members that aren't given here. A pair of members is compared in the methods that have both. The methods disagree on it if two put it in opposite orders, each by more than any stated margin, and it's otherwise too close to tell if one is within that margin. Signs are counted likewise. A percentage is null where the mean size is within the margin. Agreement between methods doesn't show that they're right.", "quantities": [{"quantity": "the barrier from the lowest earlier minimum on the surface to the saddle, in eV", "methods_and_checks": ["Plane-wave PAW DFT on slabs in the DFT code, with no zero-point terms. A learned potential proposed the structures, r²SCAN+rVV10 converged them, and any other method is a single point on those. This sort of step missed our check against measurements. Against 10 barriers from the gas to the dissociation of H₂, CH₄ and NH₃ on elemental metals, derived from experiments, r²SCAN+rVV10 was off by 0.34 eV on average (55% of their mean size), and too low in 9. Of 24 differences over 0.3 eV between those cases, r²SCAN+rVV10 had the right sign in 24, and was off by 0.26 eV (35%) on average. Most of the references are for a rigid face, where ours relaxes. That of H₂ on Ru is on the way in from the gas, where ours is a later saddle. No precursor was checked. RPBE has no dispersion term, so can put a state that dispersion binds, as it does a large adsorbed molecule, far too high. The methods' agreement is therefore also counted without it."], "members": [{"member": "Mo", "r²SCAN+rVV10": 0.37, "rev-vdW-DF2": 0.39, "RPBE": 0.37}, {"member": "W", "note": "On a finer k-mesh, r²SCAN+rVV10 gives 0.52 eV.", "r²SCAN+rVV10": 0.48, "rev-vdW-DF2": 0.59, "RPBE": 0.64}], "agreement": {"margin": 0.03, "all methods but RPBE": {"on_each_member's_sign": {"agree": 2, "disagree": 0}, "on_each_pair's_order": {"agree": 1, "disagree": 0}}, "all methods": {"on_each_member's_sign": {"agree": 2, "disagree": 0}, "on_each_pair's_order": {"agree": 1, "disagree": 0}}, "rev-vdW-DF2 against r²SCAN+rVV10": {"on_each_member's_sign": {"agree": 2, "disagree": 0}, "on_each_pair's_order": {"agree": 1, "disagree": 0}, "mean_difference": 0.065, "mean_absolute_difference_as_percent_of_the_mean_size": 15.3, "mean_absolute_difference_in_changes_between_members_as_percent_of_their_mean_size": 81.8}, "RPBE against r²SCAN+rVV10": {"on_each_member's_sign": {"agree": 2, "disagree": 0}, "on_each_pair's_order": {"agree": 1, "disagree": 0}, "mean_difference": 0.08, "mean_absolute_difference_as_percent_of_the_mean_size": 18.8, "mean_absolute_difference_in_changes_between_members_as_percent_of_their_mean_size": 145.5}}}, {"quantity": "the largest rise on the whole way from the reactants to the products, any desorption included, in eV", "methods_and_checks": ["Plane-wave PAW DFT on slabs in the DFT code, with no zero-point terms. A learned potential proposed the structures, r²SCAN+rVV10 converged them, and any other method is a single point on those. This sort of step missed our check against measurements. Against 10 barriers from the gas to the dissociation of H₂, CH₄ and NH₃ on elemental metals, derived from experiments, r²SCAN+rVV10 was off by 0.34 eV on average (55% of their mean size), and too low in 9. Of 24 differences over 0.3 eV between those cases, r²SCAN+rVV10 had the right sign in 24, and was off by 0.26 eV (35%) on average. Most of the references are for a rigid face, where ours relaxes. That of H₂ on Ru is on the way in from the gas, where ours is a later saddle. No precursor was checked. RPBE has no dispersion term, so can put a state that dispersion binds, as it does a large adsorbed molecule, far too high. The methods' agreement is therefore also counted without it."], "members": [{"member": "Mo", "r²SCAN+rVV10": 0.37, "rev-vdW-DF2": 0.39, "RPBE": 1.12}, {"member": "W", "note": "On a finer k-mesh, r²SCAN+rVV10 gives 0.52 eV.", "r²SCAN+rVV10": 0.48, "rev-vdW-DF2": 0.59, "RPBE": 1.68}], "agreement": {"margin": 0.03, "all methods but RPBE": {"on_each_member's_sign": {"agree": 2, "disagree": 0}, "on_each_pair's_order": {"agree": 1, "disagree": 0}}, "all methods": {"on_each_member's_sign": {"agree": 2, "disagree": 0}, "on_each_pair's_order": {"agree": 1, "disagree": 0}}, "rev-vdW-DF2 against r²SCAN+rVV10": {"on_each_member's_sign": {"agree": 2, "disagree": 0}, "on_each_pair's_order": {"agree": 1, "disagree": 0}, "mean_difference": 0.065, "mean_absolute_difference_as_percent_of_the_mean_size": 15.3, "mean_absolute_difference_in_changes_between_members_as_percent_of_their_mean_size": 81.8}, "RPBE against r²SCAN+rVV10": {"on_each_member's_sign": {"agree": 2, "disagree": 0}, "on_each_pair's_order": {"agree": 1, "disagree": 0}, "mean_difference": 0.975, "mean_absolute_difference_as_percent_of_the_mean_size": 229.4, "mean_absolute_difference_in_changes_between_members_as_percent_of_their_mean_size": 409.1}}}, {"quantity": "the saddle's energy from the gas, in eV", "methods_and_checks": ["Plane-wave PAW DFT on slabs in the DFT code, with no zero-point terms. A learned potential proposed the structures, r²SCAN+rVV10 converged them, and any other method is a single point on those. This sort of step missed our check against measurements. Against 10 barriers from the gas to the dissociation of H₂, CH₄ and NH₃ on elemental metals, derived from experiments, r²SCAN+rVV10 was off by 0.34 eV on average (55% of their mean size), and too low in 9. Of 24 differences over 0.3 eV between those cases, r²SCAN+rVV10 had the right sign in 24, and was off by 0.26 eV (35%) on average. Most of the references are for a rigid face, where ours relaxes. That of H₂ on Ru is on the way in from the gas, where ours is a later saddle. No precursor was checked. RPBE has no dispersion term, so can put a state that dispersion binds, as it does a large adsorbed molecule, far too high. The methods' agreement is therefore also counted without it."], "members": [{"member": "Mo", "r²SCAN+rVV10": -1.54, "rev-vdW-DF2": -0.69, "RPBE": 1.12}, {"member": "W", "note": "On a finer k-mesh, r²SCAN+rVV10 gives -0.66 eV.", "r²SCAN+rVV10": -0.75, "rev-vdW-DF2": -0.21, "RPBE": 1.68}], "agreement": {"margin": 0.03, "all methods but RPBE": {"on_each_member's_sign": {"agree": 2, "disagree": 0}, "on_each_pair's_order": {"agree": 1, "disagree": 0}}, "all methods": {"on_each_member's_sign": {"agree": 0, "disagree": 2}, "on_each_pair's_order": {"agree": 1, "disagree": 0}}, "rev-vdW-DF2 against r²SCAN+rVV10": {"on_each_member's_sign": {"agree": 2, "disagree": 0}, "on_each_pair's_order": {"agree": 1, "disagree": 0}, "mean_difference": 0.695, "mean_absolute_difference_as_percent_of_the_mean_size": 60.7, "mean_absolute_difference_in_changes_between_members_as_percent_of_their_mean_size": 39.2}, "RPBE against r²SCAN+rVV10": {"on_each_member's_sign": {"agree": 0, "disagree": 2}, "on_each_pair's_order": {"agree": 1, "disagree": 0}, "mean_difference": 2.54, "mean_absolute_difference_as_percent_of_the_mean_size": 222.3, "mean_absolute_difference_in_changes_between_members_as_percent_of_their_mean_size": 29.1}}}, {"quantity": "the adsorption energy, in eV", "methods_and_checks": ["Plane-wave PAW DFT on slabs in the DFT code, with no zero-point terms. A learned potential proposed the structures, r²SCAN+rVV10 converged them, and any other method is a single point on those. This sort of step missed our check against measurements. Against 10 barriers from the gas to the dissociation of H₂, CH₄ and NH₃ on elemental metals, derived from experiments, r²SCAN+rVV10 was off by 0.34 eV on average (55% of their mean size), and too low in 9. Of 24 differences over 0.3 eV between those cases, r²SCAN+rVV10 had the right sign in 24, and was off by 0.26 eV (35%) on average. Most of the references are for a rigid face, where ours relaxes. That of H₂ on Ru is on the way in from the gas, where ours is a later saddle. No precursor was checked. RPBE has no dispersion term, so can put a state that dispersion binds, as it does a large adsorbed molecule, far too high. The methods' agreement is therefore also counted without it."], "members": [{"member": "Mo", "r²SCAN+rVV10": -1.91, "rev-vdW-DF2": -1.08, "RPBE": 0.75}, {"member": "W", "note": "On a finer k-mesh, r²SCAN+rVV10 gives -1.18 eV.", "r²SCAN+rVV10": -1.23, "rev-vdW-DF2": -0.8, "RPBE": 1.04}], "agreement": {"margin": 0.03, "all methods but RPBE": {"on_each_member's_sign": {"agree": 2, "disagree": 0}, "on_each_pair's_order": {"agree": 1, "disagree": 0}}, "all methods": {"on_each_member's_sign": {"agree": 0, "disagree": 2}, "on_each_pair's_order": {"agree": 1, "disagree": 0}}, "rev-vdW-DF2 against r²SCAN+rVV10": {"on_each_member's_sign": {"agree": 2, "disagree": 0}, "on_each_pair's_order": {"agree": 1, "disagree": 0}, "mean_difference": 0.63, "mean_absolute_difference_as_percent_of_the_mean_size": 40.1, "mean_absolute_difference_in_changes_between_members_as_percent_of_their_mean_size": 58.8}, "RPBE against r²SCAN+rVV10": {"on_each_member's_sign": {"agree": 0, "disagree": 2}, "on_each_pair's_order": {"agree": 1, "disagree": 0}, "mean_difference": 2.46, "mean_absolute_difference_as_percent_of_the_mean_size": 157.0, "mean_absolute_difference_in_changes_between_members_as_percent_of_their_mean_size": 57.4}}}, {"quantity": "the reaction energy, in eV", "methods_and_checks": ["Plane-wave PAW DFT on slabs in the DFT code, with no zero-point terms. A learned potential proposed the structures, r²SCAN+rVV10 converged them, and any other method is a single point on those. This sort of step missed our check against measurements. Against 10 barriers from the gas to the dissociation of H₂, CH₄ and NH₃ on elemental metals, derived from experiments, r²SCAN+rVV10 was off by 0.34 eV on average (55% of their mean size), and too low in 9. Of 24 differences over 0.3 eV between those cases, r²SCAN+rVV10 had the right sign in 24, and was off by 0.26 eV (35%) on average. Most of the references are for a rigid face, where ours relaxes. That of H₂ on Ru is on the way in from the gas, where ours is a later saddle. No precursor was checked. RPBE has no dispersion term, so can put a state that dispersion binds, as it does a large adsorbed molecule, far too high. The methods' agreement is therefore also counted without it."], "members": [{"member": "Mo", "r²SCAN+rVV10": -1.68, "rev-vdW-DF2": -0.82, "RPBE": 1.05}, {"member": "W", "note": "On a finer k-mesh, r²SCAN+rVV10 gives -0.94 eV. In RPBE another of its products lies lower.", "r²SCAN+rVV10": -1.04, "rev-vdW-DF2": -0.53, "RPBE": 1.39}], "agreement": {"margin": 0.03, "all methods but RPBE": {"on_each_member's_sign": {"agree": 2, "disagree": 0}, "on_each_pair's_order": {"agree": 1, "disagree": 0}}, "all methods": {"on_each_member's_sign": {"agree": 0, "disagree": 2}, "on_each_pair's_order": {"agree": 1, "disagree": 0}}, "rev-vdW-DF2 against r²SCAN+rVV10": {"on_each_member's_sign": {"agree": 2, "disagree": 0}, "on_each_pair's_order": {"agree": 1, "disagree": 0}, "mean_difference": 0.685, "mean_absolute_difference_as_percent_of_the_mean_size": 50.4, "mean_absolute_difference_in_changes_between_members_as_percent_of_their_mean_size": 54.7}, "RPBE against r²SCAN+rVV10": {"on_each_member's_sign": {"agree": 0, "disagree": 2}, "on_each_pair's_order": {"agree": 1, "disagree": 0}, "mean_difference": 2.58, "mean_absolute_difference_as_percent_of_the_mean_size": 189.7, "mean_absolute_difference_in_changes_between_members_as_percent_of_their_mean_size": 46.9}}}]}